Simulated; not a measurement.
{"formula": "Pb2PuI6", "space_group": "C2/m", "property": "one free layer's structure and bands, and the energy to peel it off the crystal", "method": {"name": "r²SCAN+rVV10, with HSE06 for the gap that is marked so", "program": "dft", "known_error": "Layers with moments or a Hubbard U are all but untested against measurement, and in our tests of r²SCAN+rVV10 on others its exfoliation energies lay within the wide scatter of measurements for three crystals and 35% under the one measurement for a fourth, the gaps of 11 monolayers were on average a fifth narrower than tunnelling spectra give on a substrate (which itself narrows them), and the ionisation energies of three dichalcogenides were within 0.15 eV of the usual values on a substrate, so that with the narrow gaps their affinities came out 0.4 to 0.6 eV too large, while wide-gap BN's ionisation energy was 1.5 eV too small. Those tests were all without HSE06."}, "notes": ["Here k is in the reciprocal vectors of the layer's cell.", "The f electrons may fill other orbitals in each run in HSE06 or with spin–orbit coupling, which isn't checked, so those gaps are less sure.", "The layer's other figures leave out spin–orbit coupling.", "The free layer keeps the order of spins that it has within the crystal, and no other was tried.", "Without a Hubbard U, r²SCAN can turn an insulating oxide or halide with moments into a metal, so the real layer may have a much wider gap.", "With f moments and little or no gap, the free layer can settle with other f orbitals filled than the crystal has, which isn't checked directly, and which probably made an exfoliation energy about 75% too large in one test.", "The shortest contact between the crystal's layers is I–I.", "The layer was relaxed with about 14 Å of vacuum between its images, keeping its symmetry, and wasn't tested for distortions or unstable vibrations. Its cell is converged to about 0.3% by its stress, with any steps made between relaxations in fixed cells.", "The space group and the ground state are the bulk crystal's, as are the sizes of the errors in the later notes, though their warnings about the method hold for the layer too.", "The remaining notes are on the crystal's structure and ground state.", "A partly filled 5f shell has several states in r²SCAN, and a calculation can end in one that is up to 0.1 eV per atom above the lowest, with another gap and another ranking of the magnetic orders. In our tests, r²SCAN's volumes for metals with moments on plutonium ran from 6% too small to 10% too large.", "The ground state's moments on plutonium are the spins alone, without the orbital moments that spin–orbit coupling brings. The real moments on plutonium, and their order, may be quite different, and in many such metals they vanish.", "DFT can miss strong correlation in the 5f bands of plutonium, so the real states at the Fermi level may be quite different.", "Without a U, r²SCAN+rVV10 can turn an insulating oxide or halide with moments into a metal.", "r²SCAN+rVV10 can give a metal moments that are too large, or that the real one lacks, and can choose the wrong order."], "caution": "Some of these results are doubtful; see the notes after them.", "structure": {"free_layer": {"layer_group_in_its_standard_setting": "c2/m11", "cell": {"a": 4.576, "b": 12.163, "gamma": 100.84}, "columns": ["element", "x", "y", "height_Å", "moment_within_its_sphere_μB"], "atoms": [["Pb", 0.6668, 0.3336, -0.005, 0.02], ["Pb", 0.3332, 0.6664, 0.005, 0.02], ["Pu", 0.0, 0.0, 0.0, 5.58], ["I", 0.2226, 0.4452, -1.868, 0.0], ["I", 0.8898, 0.7796, -1.853, -0.01], ["I", 0.5548, 0.1097, -1.839, -0.03], ["I", 0.4452, 0.8903, 1.839, -0.03], ["I", 0.1102, 0.2204, 1.853, -0.01], ["I", 0.7774, 0.5548, 1.868, 0.0]], "relaxed_in": "r²SCAN+rVV10"}, "bulk_crystal": {"cell": {"a": 16.104, "b": 4.576, "c": 10.582, "beta": 101.54}, "sites": [["Pb", "4i", 0.3331, 0, 0.6669], ["Pu", "2a", 0, 0, 0], ["I", "4i", 0.0223, 0, 0.3087], ["I", "4i", 0.3113, 0, 0.356], ["I", "4i", 0.358, 0, 0.9784]], "relaxed_in": "r²SCAN+rVV10", "starting_structure": "a calculated one from the Alexandria database"}}, "values": {"exfoliation_energy_meV_per_Å2": 11.2, "exfoliation_energy_meV_per_atom": 68, "layer_band_gap_eV": 0.16, "layer_gap_is_direct": null, "layer_least_direct_gap_within_one_spin_eV": 0.22, "layer_least_direct_gap_at": "Γ", "layer_band_gap_hse06_eV": 0.95, "layer_band_gap_with_spin_orbit_eV": 0.0, "layer_ionisation_energy_eV": 3.54, "layer_electron_affinity_eV": 3.38, "layer_magnetic_order": "ferromagnetic", "layer_net_moment_μB_per_formula_unit": 6.0, "layer_thickness_between_outermost_nuclei_Å": 3.74, "layer_strain_when_freed_percent": 0.0, "layer_spacing_in_the_crystal_Å": 6.99, "shortest_contact_between_layers_Å": 4.21}, "ground_state": {"method": "r²SCAN+rVV10", "program": "dft", "energy_above_hull_meV_per_atom": 55, "magnetic_order": "ferromagnetic", "kind_of_order_is_decided_in_this_method": false}, "notes_on_the_results": {"notes": ["The layer's gap comes out indirect, with its valence top at k = (0, 0.5) and its conduction bottom at Γ, but by under 0.1 eV, too little for the method to settle.", "In HSE06, by the DFT code, at the same positions and without spin–orbit coupling, the layer's gap is 0.95 eV. The crystal's gap in HSE06 is 0.83 eV.", "In the DFT code's r²SCAN+rVV10, the layer's gap is none, or under 0.05 eV, with spin–orbit coupling and 0.16 eV without. The run with the coupling was started with the spins along the layer's normal. The coupling may have inverted the bands, which wasn't tested.", "The remaining notes are on the crystal's structure and ground state.", "The magnetic order is undecided, since the lowest states are too close to rank with confidence.", "The magnetic order is in doubt, since the runs that ranked the orders may have filled the orbitals differently.", "Spin–orbit coupling takes the ground state's density of states at the Fermi level from 0.09 to 0.57 per eV per atom. So large a change may come from a sharp peak, and is then unreliable."]}, "run_times": {"this_property": ["r²SCAN+rVV10 single point, with its SCF unconverged, 7 runs (9 atoms, 600 k-points, spin-polarised): 8.4 to 28 min each on 16 vCPUs, summing to 95 min.", "r²SCAN+rVV10 single point, 7 runs (9 atoms, 600 k-points, spin-polarised): 24 to 29 min each on 32 vCPUs (Intel Xeon), summing to 3.1 h.", "r²SCAN+rVV10 single point, 2 runs (9 atoms, spin-polarised, cell with vacuum): 4.3 min (21 k-points) and 15 min (60 k-points) on 16 vCPUs.", "r²SCAN+rVV10 relaxation in a fixed cell, with its SCF unconverged, 3 runs (9 atoms, 60 k-points, spin-polarised, cell with vacuum): 3.6 to 11 min each on 16 vCPUs, summing to 22 min.", "r²SCAN+rVV10 relaxation in a fixed cell, 3 runs (9 atoms, 60 k-points, spin-polarised, cell with vacuum, 3 steps): 4.9 to 6.9 min each on 32 vCPUs (AMD EPYC), summing to 17 min.", "r²SCAN+rVV10 single point with band energies, 5 runs (9 atoms, spin-polarised): from 3.3 min (20 k-points, bands at 12 k-points) to 5.8 min (21 k-points, bands at 68 k-points, cell with vacuum) on 16 vCPUs (AMD EPYC), summing to 22 min.", "HSE06 single point with band energies, 6 runs (9 atoms, spin-polarised): from 6.1 min (5 k-points, bands at 3 k-points, cell with vacuum) to 24 min (48 k-points, bands at 2 k-points) on 32 vCPUs, summing to 72 min.", "PBEsol+U single point, 4 runs (9 atoms, spin-polarised): from 13 s to 39 s (both of those: 5 k-points, cell with vacuum) on 4 vCPUs, summing to 2.0 min.", "PBEsol+U search for the lowest filling of the orbitals, 2 runs (9 atoms, spin-polarised, light settings): 25 s (10 k-points) and 50 s (5 k-points, cell with vacuum) on 4 vCPUs.", "r²SCAN+rVV10+SOC single point with band energies (9 atoms, 20 k-points, bands at 12 k-points): 6.6 min on 16 vCPUs (AMD EPYC).", "Together these used 192 vCPU-hours."]}}